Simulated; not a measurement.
{"formula": "Mg6Se5S", "space_group": "C2/m", "property": "band gap under pressure", "method": {"name": "r²SCAN, from cells of slightly less and more volume with the shape and atoms relaxed, at 0 K", "program": "dft", "known_error": "In our tests of r²SCAN on nine mostly stiff crystals without moments, the gap's dE/d ln V was on average 1.0 eV from the measured one and its dE/dP 7 meV per GPa, though a soft crystal's error per GPa can be many times that."}, "notes": ["The remaining notes are on the crystal's structure and ground state.", "The gap in r²SCAN is typically 20 to 30% too narrow, by our tests."], "values": {"gap_slope_with_pressure_meV_per_GPa": 26.3, "gap_slope_with_log_volume_eV": -1.79, "least_direct_gap_slope_with_log_volume_eV": -2.24, "hydrostatic_bulk_modulus_GPa": 68.0}, "structure": {"cell": {"a": 6.65, "b": 11.519, "c": 6.648, "beta": 109.47}, "sites": [["Mg", "4i", 0.2573, 0, 0.7463], ["Mg", "8j", 0.2447, 0.3375, 0.7469], ["Se", "2a", 0, 0, 0], ["Se", "4g", 0, 0.3331, 0], ["Se", "4h", 0, 0.1669, 0.5], ["S", "2d", 0, 0.5, 0.5]], "relaxed_in": "r²SCAN", "starting_structure": "a calculated one from the Alexandria database"}, "ground_state": {"method": "r²SCAN", "program": "dft", "energy_above_hull_meV_per_atom": 16, "band_gap_eV": 2.58, "magnetic_order": "none"}, "notes_on_the_results": {"notes": ["With 2% less and more volume (steps of 0.02 in ln V), and the shape and atoms relaxed, the pressure changes by +1.42 and −1.31 GPa, which is a bulk modulus of 68.0 GPa. Each 1% of volume changes a by 0.33%, b by 0.34% and c by 0.33%, and the angles too.", "The r²SCAN gap changes by +35 meV when squeezed and by −36 meV when stretched, so dE/d ln V is −1.79 eV and dE/dP is 26.3 meV per GPa.", "The least direct gap changes by +45 meV when squeezed and by −45 meV when stretched, so its dE/d ln V is −2.24 eV and its dE/dP is 33.0 meV per GPa."]}, "run_times": {"this_property": ["r²SCAN relaxation in a fixed cell, 7 runs (12 atoms, 180 k-points): from 9 s (1 step) to 13 s (2 steps) on 16 vCPUs (AMD EPYC), summing to 70 s.", "r²SCAN single point with band energies, 3 runs (12 atoms, 36 k-points, bands at 58 k-points): 13 to 14 s each on 4 vCPUs (AMD EPYC), summing to 41 s.", "Together these used 21 vCPU-minutes."]}}